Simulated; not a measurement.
{"formula": "Ca3InP3", "space_group": "Pnma", "property": "point defect", "of": {"defect": "interstitial In"}, "method": {"name": "HSE06 supercell at one k-point, with the atoms held where r²SCAN left them after a search in PBEsol, and corrected for its size", "program": "VASP 6.6.1, with our DFT code for the band gap and the permittivities, and pydefect 0.10.1 for the correction"}, "notes": ["Charges from +3 to −3 were calculated, in a supercell of 84 atoms whose images lie 12.1 Å apart. There, at one mean-value k-point, away from Γ, VASP relaxed 21 defect structures with PBEsol, and then, with r²SCAN, the best at each charge that the defect held. A relaxation stops, often at its first step in the second functional, once it is predicted to gain under 4 meV more in the first or 8 meV in the second, and that gain is counted. One that runs out of steps may have up to 50 meV left. The size correction (after Kumagai and Oba) uses a static permittivity of 16 to 22 by axis.", "The remaining notes are on the crystal's structure and ground state.", "The gap in r²SCAN is typically 20 to 30% too narrow, by our tests."], "caution": "Some of these results are doubtful; see the notes after them.", "values": {"host_band_gap_eV": 1.68, "stable_charges": null, "transition_levels": [{"charges": "+3/+2", "above_valence_band_eV": 1.08, "below_conduction_band_eV": 0.6}, {"charges": "+2/+1", "above_valence_band_eV": 1.09, "below_conduction_band_eV": 0.59}, {"charges": "+1/-2", "above_valence_band_eV": null, "below_conduction_band_eV": null}, {"charges": "-2/-3", "above_valence_band_eV": 1.54, "below_conduction_band_eV": 0.14}]}, "structure": {"cell": {"a": 12.064, "b": 4.145, "c": 13.512}, "sites": [["Ca", "4c", 0.0665, 0.25, 0.1016], ["Ca", "4c", 0.2698, 0.25, 0.2896], ["Ca", "4c", 0.3471, 0.25, 0.0053], ["In", "4c", 0.0508, 0.25, 0.7], ["P", "4c", 0.0511, 0.25, 0.367], ["P", "4c", 0.1028, 0.25, 0.8865], ["P", "4c", 0.2526, 0.25, 0.6287]], "relaxed_in": "r²SCAN", "starting_structure": "a calculated one from the Materials Project"}, "ground_state": {"method": "r²SCAN", "program": "our DFT code", "energy_above_hull_meV_per_atom": 0, "magnetic_order": "none"}, "notes_on_the_results": {"notes": ["VASP then ran HSE06 on eight of the defect's structures and on the perfect cell, with the atoms held. Those are the states that were stable in r²SCAN or might become so, and the hybrid hasn't tested any other charge. The valence-band top is the perfect cell's highest level, moved by r²SCAN's step from its k-point to the true top, and the gap of 1.7 eV is HSE06's by our DFT code.", "The study in r²SCAN has these doubts. At a charge of +2 the electron is loosely trapped. In our tests such ones came out up to 1.1 eV deeper than in HSE06, so that charge's energy and levels aren't settled. The closed shell at a charge of −1 came out unstable beside a stable open one, from whose structure it wasn't started. So a lower form or spin of it may have been missed, and its energy and levels aren't settled. That charge may be the lowest in mid-gap, so the energy there isn't settled. The hybrid ran only on its structures, so a level beside a charge of −1 isn't settled here either.", "As the Fermi level rises through the gap, the defect's charge seems to go from +3 to +2, then +1, then −2, then −3. (+3/+2) lies 1.08 eV above the valence-band top and 0.60 eV below the conduction-band bottom. (+2/+1) lies 1.09 eV above the valence-band top and 0.59 eV below the conduction-band bottom. (+1/−2) isn't settled, and came out 1.48 eV above the valence-band top and 0.19 eV below the conduction-band bottom. It takes more than one electron at once (negative U), and there the charge 0 lies 0.01 eV higher and −1 lies 0.61 eV higher. (−2/−3) lies 1.54 eV above the valence-band top and 0.14 eV below the conduction-band bottom.", "Counting from the valence-band top, the study from r²SCAN's energies, in the same gap, has (+3/+2) at 0.91 eV; (+2/+1) unsettled at 1.12 eV; (+1/0) at 1.43 eV; (0/−2) at 1.50 eV; (−2/−3) at 1.53 eV. That study's energy at a charge of +2 isn't plain r²SCAN's, whose self-interaction tends to spread a carrier. The trapped electron's energy is taken from its orbital, as calculated in the same structure without that carrier. Not all of that study's levels are settled.", "At a charge of +3, it has 4 P at 2.48 to 2.80 Å and 1 Ca at 3.00 Å. At a charge of +2, with one unpaired electron and 30% of the atoms' spin on one In, it has 3 P at 2.52 to 2.56 Å and 3 Ca at 2.95 to 3.01 Å. At a charge of +1, it has 3 P at 2.55 to 2.61 Å and 3 Ca at 2.89 to 2.97 Å. At a charge of −2, with one unpaired electron and 53% of the atoms' spin on one In, it has 2 In at 2.71 Å and 4 Ca at 2.95 to 3.19 Å, and one P atom has moved 3.7 Å away from it. At a charge of −3, it has 2 In at 2.67 Å and 4 Ca at 2.93 to 3.15 Å, and one P atom has moved 3.7 Å away from it.", "With self-interaction taken out, the study in r²SCAN traps an electron 0.77 eV from the conduction-band bottom, at a charge of +2. Methods can differ by half an eV or more on such a carrier, even on one structure.", "That near the conduction-band bottom, and at so high a charge, (+1/−2) and (−2/−3) may not lie in the gap at all, given the error of the correction for the cell's size.", "Each charge's spin was chosen at a k-point that splits degenerate levels, and in PBEsol unless another came close there, so a higher one may be the true one. Only its likeliest places were calculated, so a lower one may have been missed. At a charge of −2 and −3 it has pushed one P so far that it may have taken that atom's site, and left that atom as the interstitial. The two may then cost less apart. Only the nearest neighbours are listed, so longer bonds may be left out.", "In r²SCAN another spin lay about as low at a charge of +1. The hybrid wasn't run with that spin, so such a charge may be more stable than it seems here.", "The charge +2 is stable by only 0.01 eV, which is within this method's error, so it may not be stable at all."], "on_the_method": {"known_error": "This sort of defect wasn't checked systematically, but donors' levels deeper than 0.1 eV were 0.3 eV from measured ones on average, and anion vacancies' 0.5 eV."}}, "run_times": {"this_property": ["Our DFT code, r²SCAN single point (28 atoms, 20 k-points): 23 s on 4 vCPUs (Intel Xeon 6975P-C).", "Our DFT code, HSE06 single point with band energies (28 atoms, 12 k-points, bands at 1 k-point): 2.0 min on 32 vCPUs (Intel Xeon).", "Our DFT code, r²SCAN single point with band energies (28 atoms, 32 k-points, bands at 4 k-points): 13 s on 16 vCPUs (Intel Xeon).", "Our DFT code, r²SCAN DFPT Γ-point phonons, permittivity and Born charges with their ground state (28 atoms, 40 k-points, 176-point k-mesh for the density and further k-points of its own for the field's response): 7.5 min on 16 vCPUs (AMD EPYC).", "pydefect, finite-size charge corrections, 40 runs: 2 to 4 s each on 4 vCPUs (AMD EPYC), summing to 96 s.", "Its runs, timed or not, include those on the perfect crystal, and the semilocal search for the defect's structures."]}}